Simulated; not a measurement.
{"formula": "NaYCr2O8", "space_group": "I-4m2", "property": "refractive index and optical absorption", "method": {"name": "r²SCAN by independent particles, moved to HSE06's gap, without excitons, local fields, phonons or spin–orbit coupling", "program": "dft", "known_error": "In our tests on 54 crystals with direct gaps over 1.2 eV, it missed the refractive index measured below the gap by 3% on average, while Abbe numbers were about a quarter too high, and absorption near the edge was often only half the measured."}, "notes": ["The chromate ion also absorbs light below this gap, by an excitation within the ion, so the gap is no edge of absorption. The onsets and the Abbe number are then too high, and the index too low.", "The onsets share the error of HSE06's gap. We have no test on chromates, and in our tests on 35 oxides of other early transition metals with wide gaps, HSE06 lay 1.0 eV above the measured edge of absorption on average.", "The remaining notes are on the crystal's structure and ground state.", "The gap in r²SCAN is typically 20 to 30% too narrow, by our tests."], "values": {"refractive_index_at_long_wavelengths": 2.1, "electronic_permittivity": 4.39, "refractive_index_at_589_nm": 2.19, "refractive_index_at_589_nm_by_polarisation": {"across c": 2.14, "along c": 2.27}, "birefringence_at_long_wavelengths": 0.12, "birefringence_at_589_nm": 0.128, "abbe_number": 16, "onset_of_direct_absorption_at_1_per_μm_eV": 3.67, "onset_above_band_gap_eV": 0.16, "onset_of_direct_absorption_at_10_per_μm_eV": 4.11, "direct_absorption_at_589_nm_per_μm": 0, "efficiency_of_an_ideal_solar_cell_0.5_μm_thick_by_direct_absorption_percent": 0.6}, "structure": {"cell": {"a": 7.151, "c": 6.178}, "sites": [["Na", "2a", 0, 0, 0], ["Y", "2c", 0, 0.5, 0.25], ["Cr", "2b", 0, 0, 0.5], ["Cr", "2d", 0, 0.5, 0.75], ["O", "8i", 0.1859, 0, 0.655], ["O", "8i", 0.322, 0, 0.0827]], "relaxed_in": "r²SCAN", "starting_structure": "a calculated one from the Alexandria database"}, "ground_state": {"method": "r²SCAN", "program": "dft", "energy_above_hull_meV_per_atom": 0, "magnetic_order": "none"}, "notes_on_the_results": {"notes": ["Every transition is moved up by 1.07 eV, which makes the least direct gap 3.51 eV, as in HSE06. That is also its band gap.", "The transition across r²SCAN's least direct gap, at Γ, is forbidden or nearly so: its Kane energy 2|p|²/m is under 0.01 eV. The first transition at that point whose mean Kane energy is 1 eV or more lies 2.48 eV higher.", "Some polarisation reaches 1 per μm at 3.66 eV, and at 3.95 eV all of them do, a spread of 0.30 eV. By axis, it is first reached at 3.66 eV across c and 3.95 eV along c.", "Up to 11 eV, the mean ε₂, smoothed by 0.1 eV, has 5 peaks, of which the lowest in energy and the most prominent are 8.1 at 4.6 eV, 4.7 at 6.7 eV, 5.0 at 8.0 eV and 3.7 at 10.2 eV."]}, "run_times": {"this_property": ["HSE06 single point (12 atoms, 4×4×4 k-mesh): 18 s on 16 vCPUs (Intel Xeon).", "r²SCAN single point with independent-particle optics (12 atoms, 5×5×5 k-mesh, 99 bands, k·p interpolation between the k-points): 34 s on 4 vCPUs (AMD EPYC).", "r²SCAN single point with independent-particle optics (12 atoms, 5×5×5 k-mesh, 1 k-point for the optics, 33 empty bands): 12 s on 4 vCPUs (AMD EPYC).", "Together these used 7.9 vCPU-minutes."]}}